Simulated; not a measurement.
{"material": "amorphous Ge₇₃Ga₁₈Ta₉ oxide", "family": "optical oxide films and glasses", "design": {"base": "Ge", "second": "Ta", "second_percent": 9, "third": "Ga", "third_percent": 18, "fourth": null, "fourth_percent": 0}, "nominal_atomic_percent": {"Ga": 6.09, "Ge": 24.7, "O": 66.16, "Ta": 3.05}, "method": "One cell of this glass, which learned potentials quenched from the melt and DFT then relaxed. One cell's values scatter about the glass's. Springs kept the hot anions from pairing. So fast a quench leaves more disorder than a real glass has, and the composition may really crystallise or unmix. VASP then calculated the cells in r²SCAN+rVV10 at one k-point, without spin. A cell counts as relaxed if no force is over 0.15 eV/Å. A learned potential proposes how the ions follow a strain or a field, and directions in which it slides are pinned. That can leave one cell's modulus a fifth too high. The moduli are Voigt's averages, an upper bound. Neighbours are counted within 1.32 times the cation's usual distance to its three nearest anions, and their means are over the cations. The mean bond length averages each kind of bond's median. The formation energy is from the elements' crystals and molecules, whose runs had their own cutoff and k-meshes, with no correction. The electrons' responses are plain r²SCAN's. The spectrum is of independent electrons on a finer mesh, with the empty bands raised by HSE06's shift. Tauc's line is fitted where α is 30,000 to 200,000 per cm, and no gap is given where it ends well below the cells' lowest transitions. The index is at 633 nm, from ε∞ in a finite field, with that spectrum's dispersion.", "check_against_measurements": {"summary": "Against measurements on dense films and bulk glasses of oxides and oxynitrides, this method's mean error, and its root-mean-square error in a change, were: density 1% low and 5% (45 cases); Young's modulus 18% low and 21% (29 cases); index 1% high and 3% (34 cases); dielectric constant κ 3% low and 37% (76 cases); Tauc gap 13% low and 23% (31 cases, and 1 with no value). Over amorphous materials of all sorts, they were 1% high and 2% for 50 bond lengths, and 1% high and 13% for 53 coordination numbers. No formation energy or thermal conductivity was compared.", "properties": {"density": {"bar": "met", "least_change_taken_as_resolved": "12%"}, "Young's modulus": {"bar": "missed, with an error in a change of 21% (23% among films), against a bar of 11% and 64% for predicting no change", "least_change_taken_as_resolved": "26%"}, "refractive index": {"bar": "missed, with an error in a change of 4.1% among films, against a bar of 3.5% and 19% for predicting no change", "least_change_taken_as_resolved": "7%"}, "dielectric constant κ": {"bar": "missed, with an error in a change of 37% (45% among films), against a bar of 15% and 90% for predicting no change", "least_change_taken_as_resolved": "57%"}, "Tauc gap": {"bar": "missed, with an error in a change of 23%, against a bar of 9% and 39% for predicting no change", "least_change_taken_as_resolved": "26%"}, "mean bond length": {"bar": "missed, with an error in a change of 2.7% among films, against a bar of 2% and 22% for predicting no change", "least_change_taken_as_resolved": "4%"}, "mean coordination number": {"bar": "missed, with an error in a change of 13% (15% among films), against a bar of 10% and 69% for predicting no change", "least_change_taken_as_resolved": "17%"}}}, "atoms_in_the_cell": {"Ga": 5, "Ge": 25, "O": 65, "Ta": 3}, "density_g_per_cm3": 4.155, "youngs_modulus_gpa": 45.481, "mean_coordination": 4.273, "mean_bond_length_angstrom": 1.799, "formation_energy_ev_per_atom": -1.845, "static_dielectric_constant": 7.153, "refractive_index": 1.704, "tauc_gap_ev": 4.502, "bulk_modulus_gpa": 31.03, "shear_modulus_gpa": 18.11, "electronic_dielectric_constant": 2.832, "hse06_gap_between_levels_at_gamma_ev": 3.807, "failures": [], "structure_from_the_learned_potential": {"cubic_cell_side_angstrom": 11.554, "positions_angstrom": {"Ga": [[8.988, 11.543, 4.179], [5.585, 7.321, 1.155], [1.777, 9.797, 3.933], [10.701, 9.291, 6.613], [5.793, 6.238, 9.637]], "Ge": [[6.969, 2.485, 5.53], [7.166, 5.666, 5.15], [0.269, 0.48, 5.524], [6.637, 7.894, 7.262], [1.774, 1.46, 7.861], [0.827, 4.905, 11.056], [1.305, 5.723, 5.588], [2.854, 0.052, 2.261], [0.266, 1.866, 11.407], [9.874, 7.897, 1.05], [8.412, 10.236, 8.528], [1.848, 8.039, 7.737], [1.459, 4.414, 8.271], [6.995, 0.085, 10.911], [11.207, 7.765, 4.061], [4.191, 9.517, 6.416], [9.239, 2.733, 10.643], [8.03, 5.6, 11.519], [7.878, 1.786, 8.422], [3.713, 3.928, 10.1], [1.179, 7.578, 1.178], [3.422, 8.355, 10.557], [8.114, 8.333, 4.556], [7.443, 9.84, 1.768], [11.419, 1.023, 2.723]], "O": [[2.378, 4.135, 11.254], [7.523, 1.708, 10.253], [9.593, 6.356, 0.329], [11.419, 8.521, 0.496], [3.188, 4.522, 8.502], [7.69, 6.467, 6.577], [8.104, 9.904, 3.503], [10.134, 1.322, 11.206], [7.175, 11.452, 1.106], [2.596, 9.501, 7.133], [2.577, 7.544, 9.264], [11.411, 6.177, 4.752], [2.907, 0.376, 8.538], [9.986, 7.84, 2.816], [5.259, 2.215, 5.182], [5.481, 6.75, 7.965], [9.288, 2.767, 8.865], [9.814, 0.411, 2.612], [9.737, 8.305, 5.281], [3.952, 8.388, 5.022], [0.144, 8.151, 7.654], [2.738, 7.87, 0.55], [1.054, 11.222, 2.518], [8.153, 10.542, 10.231], [6.848, 8.789, 5.64], [10.408, 10.984, 5.306], [6.978, 2.732, 7.282], [3.258, 1.36, 3.386], [6.867, 6.057, 1.157], [8.599, 9.013, 0.771], [5.03, 7.636, 10.877], [8.471, 3.878, 0.116], [0.518, 2.136, 1.58], [3.189, 10.041, 10.462], [2.534, 5.477, 4.345], [7.882, 8.605, 8.278], [0.047, 1.745, 4.327], [7.688, 0.17, 7.818], [0.683, 5.911, 0.909], [2.632, 2.077, 6.406], [3.282, 10.073, 2.957], [5.383, 5.721, 5.026], [5.381, 11.5, 10.349], [7.573, 6.064, 9.935], [5.382, 9.254, 7.592], [2.313, 6.749, 6.599], [7.876, 1.158, 4.934], [0.28, 0.817, 7.211], [1.481, 0.91, 10.707], [4.465, 11.096, 5.679], [1.136, 2.774, 8.805], [7.715, 6.77, 3.852], [5.097, 4.822, 10.526], [4.412, 6.767, 2.502], [0.543, 8.985, 5.024], [3.528, 0.539, 0.8], [0.633, 5.492, 9.401], [5.992, 8.951, 1.872], [1.2, 7.944, 2.92], [4.02, 2.234, 10.138], [10.023, 10.289, 7.954], [11.224, 3.544, 11.028], [0.838, 4.43, 6.642], [7.553, 3.995, 4.842], [1.856, 11.345, 5.12]], "Ta": [[3.714, 1.155, 5.187], [4.012, 6.662, 4.257], [3.487, 0.402, 10.416]]}}, "structure_relaxed_by_dft": {"cubic_cell_side_angstrom": 11.441, "positions_angstrom": {"Ga": [[8.876, 0.071, 4.085], [5.474, 7.224, 1.213], [2.124, 9.456, 4.17], [10.686, 9.043, 6.614], [5.726, 6.196, 9.583]], "Ge": [[6.812, 2.493, 5.439], [7.08, 5.653, 5.092], [0.261, 0.408, 5.378], [6.603, 7.825, 7.211], [1.691, 1.428, 7.754], [0.737, 4.898, 11.038], [1.271, 5.525, 5.487], [2.652, 0.054, 2.173], [0.302, 1.899, 11.239], [9.852, 7.824, 1.018], [8.465, 10.147, 8.453], [1.935, 7.85, 7.628], [1.341, 4.333, 8.284], [6.956, 0.087, 10.783], [11.125, 7.679, 4.065], [4.167, 9.544, 6.421], [9.188, 2.748, 10.538], [7.966, 5.522, 0.004], [7.819, 1.811, 8.31], [3.624, 3.869, 10.074], [1.284, 7.511, 1.263], [3.46, 8.268, 10.412], [8.033, 8.295, 4.51], [7.364, 9.722, 1.739], [11.256, 1.192, 2.629]], "O": [[2.193, 3.917, 11.142], [7.442, 1.711, 10.129], [9.561, 6.281, 0.281], [11.428, 8.456, 0.534], [3.085, 4.366, 8.438], [7.659, 6.416, 6.521], [8.063, 9.828, 3.448], [10.077, 1.288, 11.016], [7.088, 11.337, 1.093], [2.552, 9.414, 7.122], [2.733, 7.338, 9.111], [11.273, 6.048, 4.679], [2.943, 0.451, 8.394], [9.954, 7.783, 2.783], [5.101, 2.321, 5.067], [5.43, 6.678, 7.887], [9.191, 2.839, 8.752], [9.604, 0.689, 2.538], [9.652, 8.181, 5.258], [3.721, 8.493, 4.933], [0.222, 7.797, 7.575], [2.815, 7.698, 0.518], [0.886, 11.249, 2.288], [8.169, 10.46, 10.145], [6.742, 8.729, 5.589], [10.259, 10.86, 5.163], [6.822, 2.704, 7.201], [3.116, 1.379, 3.282], [6.803, 5.997, 1.191], [8.52, 8.882, 0.741], [5.102, 7.665, 10.781], [8.358, 3.799, 0.193], [0.48, 2.343, 1.51], [3.073, 9.916, 10.254], [2.516, 5.187, 4.278], [7.883, 8.533, 8.182], [0.092, 1.778, 4.287], [7.792, 0.185, 7.683], [0.724, 5.845, 1.048], [2.475, 2.125, 6.284], [3.148, 9.947, 2.761], [5.283, 5.823, 5.099], [5.364, 11.287, 10.178], [7.498, 5.892, 9.829], [5.338, 9.195, 7.594], [2.401, 6.669, 6.306], [7.652, 1.122, 4.858], [0.264, 0.676, 7.09], [1.513, 0.895, 10.589], [4.443, 11.087, 5.636], [0.95, 2.68, 8.733], [7.626, 6.74, 3.781], [4.839, 4.952, 10.58], [4.304, 6.697, 2.598], [0.579, 8.87, 5.07], [3.532, 0.467, 0.773], [0.615, 5.515, 9.383], [5.919, 8.84, 1.948], [1.342, 7.758, 3.029], [4.108, 2.219, 10.106], [10.111, 10.091, 7.953], [11.004, 3.562, 10.86], [0.715, 4.398, 6.661], [7.43, 3.987, 4.737], [1.891, 11.189, 5.024]], "Ta": [[3.583, 1.214, 5.077], [3.818, 6.592, 4.333], [3.493, 0.388, 10.296]]}}, "run_times": ["melt and quench on the learned potential PET-MAD-S 1.6 (with VASP's single points, to correct its pressure), 6 runs (98 to 103 atoms): 9,445 to 12,781 s each on 4 vCPUs (AMD EPYC, Intel Xeon).", "r²SCAN+rVV10 relaxation in VASP, 6 runs (98 to 103 atoms): 656 to 3,853 s each on 16 vCPUs (AMD EPYC, Intel Xeon).", "r²SCAN response to a field in VASP, 4 runs (98 to 103 atoms): 1,637 to 4,235 s each on 16 vCPUs (AMD EPYC, Intel Xeon).", "r²SCAN+rVV10 force constants in VASP, 4 runs (98 to 103 atoms): 1,333 to 1,620 s each on 16 vCPUs (AMD EPYC, Intel Xeon).", "r²SCAN+rVV10 elastic constants in VASP, 6 runs (98 to 103 atoms): 1,656 to 2,595 s each on 16 vCPUs (AMD EPYC, Intel Xeon).", "HSE06 levels in VASP, 4 runs (98 to 103 atoms): 287 to 586 s each on 16 vCPUs (AMD EPYC, Intel Xeon).", "r²SCAN optical spectrum in VASP, 4 runs (98 to 103 atoms): 843 to 1,729 s each on 16 vCPUs (AMD EPYC, Intel Xeon).", "r²SCAN response to a field in VASP (again, by damped steps, as the Born charges had missed their sum rule), 2 runs (98 atoms): 2,666 to 4,863 s each on 16 vCPUs (AMD EPYC, Intel Xeon)."]}